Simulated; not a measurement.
{"formula": "Hf2Rh2Sn", "space_group": "P4/mbm", "property": "orbital make-up of the electronic states", "method": {"name": "r²SCAN, with Löwdin's projections of the states", "program": "our DFT code", "known_error": "In our tests on 61 crystals, our DFT code and VASP agreed within 0.05 eV on a centre and 1 point on a share nine times in ten, but another choice of orbitals often changes a share by 10 to 60% of itself, and typically moves a centre by 0.1 eV, or by 0.3 for an early metal's d and 0.7 for a metal's p."}, "notes": ["Our DFT code projects the states on free atoms' orbitals, made orthogonal by Löwdin's method, and our own script averages over energy, so counts and shares are approximate.", "A shell's centre is the mean energy of the middle 80% of its filled states, over all its element's atoms, and its marks are the means around their 10% and 90% points. Its count includes its share of the bonds, so a formally empty shell has one too.", "Energies are from the Fermi level, and states are counted down to −12 eV, or −17 for Hf 5d, Sn 5s and Sn 5p. A shell may have gaps between its marks, so its centre is a mean and needn't be a level. Weight in a distant band can pull a mark far out, and the centre too.", "Densities of states are of both spins, and are converged to about 5%, except beside narrow peaks and in dips. Those at the Fermi level are averaged over about 0.1 eV, so beside a steep edge they take in its tail.", "The rest of the states lies in shells that aren't named, such as most elements' outer s, or in no orbital, as between the atoms. Most metals' empty p shells aren't projected on, so their neighbours' counts and shares take in part of that weight.", "These states are calculated without spin–orbit coupling, which would split Hf 5d and Sn 5p."], "values": {"filled_shells": {"Hf 5d": {"electrons_per_atom": 2.9, "centre_eV": -2.86, "lower_mark_eV": -5.3, "upper_mark_eV": -0.6}, "Rh 4d": {"electrons_per_atom": 8.3, "centre_eV": -2.99, "lower_mark_eV": -4.5, "upper_mark_eV": -1.4}, "Sn 5s": {"electrons_per_atom": 1.3, "centre_eV": -7.97, "lower_mark_eV": -9.7, "upper_mark_eV": -2.7}, "Sn 5p": {"electrons_per_atom": 2.8, "centre_eV": -3.43, "lower_mark_eV": -6.3, "upper_mark_eV": -0.8}}, "states_at_the_fermi_level_per_eV_per_atom": 0.26, "mean_states_per_eV_per_atom_in_ranges_from_the_fermi_level": {"−1.5 to 0 eV": 0.63, "−0.3 to 0 eV": 0.37, "0 to 0.3 eV": 0.34, "0 to 1.5 eV": 0.41}, "shares_at_the_fermi_level_percent": {"Hf 5d": 48, "Rh 4d": 29, "Sn 5p": 9, "Sn 5s": 2, "the rest": 12}, "states_at_the_fermi_level_per_eV_per_atom_of_its_element": {"Hf 5d": 0.31, "Rh 4d": 0.19, "Sn 5s": 0.029, "Sn 5p": 0.12}}, "structure": {"cell": {"a": 7.567, "c": 3.202}, "sites": [["Hf", "4g", 0.1635, 0.6635, 0], ["Rh", "4h", 0.3685, 0.8685, 0.5], ["Sn", "2b", 0, 0, 0.5]], "relaxed_in": "r²SCAN", "starting_structure": "a calculated one from the Open Quantum Materials Database"}, "ground_state": {"method": "r²SCAN", "program": "our DFT code", "energy_above_hull_meV_per_atom": 32, "magnetic_order": "none"}, "notes_on_the_results": {"notes": ["Within 1.5 eV of the Fermi level the density of states, per eV and atom and averaged over about 0.1 eV, is highest (0.87) at −1.20 eV. Within 1.5 eV of the Fermi level it is lowest (0.24) at +1.20 eV."]}, "run_times": {"this_property": ["Our DFT code, r²SCAN single point with density of states (10 atoms, 275 k-points, 1,620-point k-mesh for the density of states): 22 s on 16 vCPUs (AMD EPYC)."]}}